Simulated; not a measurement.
{"material": "amorphous SiO₂/largely crystalline HfO₂ with an oxide layer of 75% La and 25% Li", "family": "dipole layers between amorphous silica and largely crystalline hafnia", "design": {"dopant": "La", "codopant": "Li", "share": 25}, "added_cations_1e14_per_cm2": {"La": 5.44, "Li": 1.81}, "method": "Learned potentials made this structure. NEP89 quenched the two films, and PET-MAD relaxed them, and then, with every mass set to 25 u, melted the middle of the stack at 5000 K, held it at 3200 K for 4.5 ps, cooled it to 1400 K in 9 ps and then to 100 K, and relaxed it. r²SCAN at 500 eV (PAW, Γ point, dipole correction) then relaxed it for up to 12 steps, towards 0.12 eV/Å. Atoms tagged 0 stayed where the potentials put them, and those tagged 2 moved as one body. The undoped stacks' and crystalline oxides' values were calculated beforehand in the DFT code, with the same PAW files. A threshold shift is the vacuum step of a blank, which is the same stack with a layer of HfO₂, less this stack's.", "check_against_measurements": "This method missed its check: for six elements, differences between mean shifts were 0.32 V off, where 0.25 was allowed and predicting no change gives 0.44. That supports a large change's direction, and not its size. The other quantities are unchecked. No measured shift was compared for Li.", "limits": "There is no silicon channel, gate metal or fixed charge, and the layer was put at the interface by hand. The potentials have no explicit long-range electrostatics. PET-MAD's energies favour large dipoles more than r²SCAN's do, so it probably exaggerates differences between layers. The slab's free faces can set its gap. The melt's height is fixed by an assumed volume for each oxide, which the added thickness mostly repeats.", "note": "This is one small glass. Its step scatters from glass to glass by 0.6 to 1.2 V, depending on the layer, so only the mean of many is a prediction. A state's shares are as the DFT code divides it among the atoms, and another division would give other shares.", "zero_of_the_shifts": "The blank only adds HfO₂ to HfO₂, which should shift nothing, yet its vacuum step lies 0.26 ± 0.05 V from that of the stack with no layer, for an unknown cause. So the zero of these shifts is unsure by about that much, and those from the blank were mostly more negative than the measured ones.", "threshold_shift_of_all_cells_V": {"mean": -0.738, "standard_error": 0.068, "cells": 127, "mean_from_the_stack_with_no_layer": -0.471}, "r2SCAN": {"vacuum_step_hafnia_less_silica_eV": -0.855, "slab_gap_eV": 4.334, "highest_filled_state_shares": {"Si": 0.0, "O": 0.92, "Hf": 0.02, "La": 0.05, "Li": 0.01}, "lowest_empty_state_shares": {"Si": 0.01, "O": 0.42, "Hf": 0.5, "La": 0.06, "Li": 0.0}, "threshold_shift_V": -0.977, "largest_force_left_eV_per_angstrom": 0.072, "dopants": {"La": {"effective_coordination_number": 5.94, "oxygen_bond_angstrom": 2.442, "share_of_its_oxygens_on_Si": 0.41, "share_of_its_oxygens_on_Hf": 0.7}, "Li": {"effective_coordination_number": 3.04, "oxygen_bond_angstrom": 1.98, "share_of_its_oxygens_on_Si": 0.86, "share_of_its_oxygens_on_Hf": 0.14}}, "Si_O_Si_bridges": 40, "oxygens_on_one_Si": 16, "O_O_bonds": 0}, "structure_from_the_learned_potentials": {"cell_angstrom": [10.5, 10.5, 29.0], "elements": "Si O O O O Si O Si O O O O O O O O Si O O O O Si Si O Si Si Si Si O O O O O O O O O Si O O O Si Si O O O Si O Si Si Si Si O O Si O O O O O O O Si Si O O Si Si O Si O O Hf O O O Hf O O Hf O Hf Hf Hf O O O Hf Hf Hf O O O O O O O O O O O Hf O Hf Hf O O O Hf Hf O Hf O Hf O O O O O Hf Hf O O O O O Hf O O O O Hf Hf O Hf O O O O O O O Hf Hf O O La O O O La O La O O La La Li O Li La O", "tags": "111110011001101000000000011101110111111111001001100110110110101100000001212111111121211212121212122122221121111111212222212221112212211122221222111111111111111111", "positions_angstrom": [[2.579, 9.699, 10.962], [4.963, 3.97, 11.071], [8.304, 1.561, 13.65], [4.031, 10.305, 10.456], [4.215, 6.357, 10.492], [8.188, 0.898, 6.817], [1.486, 5.811, 5.168], [5.5, 5.382, 10.51], [2.464, 10.264, 12.442], [5.612, 6.841, 7.165], [10.018, 4.666, 8.428], [9.112, 4.25, 10.63], [3.362, 2.566, 15.755], [2.063, 1.444, 7.788], [8.703, 8.888, 10.602], [3.98, 1.221, 5.84], [5.26, 0.381, 6.41], [0.76, 6.857, 7.484], [5.217, 0.581, 8.011], [10.128, 4.132, 5.921], [8.543, 2.496, 7.144], [6.962, 6.324, 7.964], [1.515, 7.2, 6.078], [6.756, 0.891, 6.005], [4.861, 9.972, 9.119], [2.61, 6.499, 10.861], [9.801, 2.683, 10.704], [7.64, 2.483, 12.523], [9.312, 0.175, 5.843], [6.294, 5.378, 9.105], [9.079, 6.533, 11.97], [2.367, 8.112, 10.866], [3.102, 7.544, 6.291], [7.986, 4.052, 12.866], [4.93, 4.418, 13.812], [6.279, 5.032, 18.659], [6.286, 9.472, 9.778], [0.071, 0.967, 16.072], [1.515, 10.427, 10.01], [10.4, 1.797, 9.391], [6.726, 5.8, 11.509], [4.728, 3.339, 12.574], [1.259, 4.335, 5.882], [4.125, 8.691, 8.426], [1.674, 5.786, 9.715], [7.865, 5.227, 7.098], [2.407, 1.551, 6.158], [10.102, 8.529, 13.175], [8.856, 8.192, 12.171], [0.943, 5.465, 8.305], [9.067, 4.085, 7.177], [7.796, 9.148, 9.238], [8.37, 1.954, 11.166], [0.387, 9.993, 7.708], [7.901, 1.359, 15.192], [0.213, 2.595, 15.726], [1.448, 0.438, 5.462], [9.068, 0.36, 15.754], [1.124, 10.398, 15.533], [7.754, 7.709, 8.396], [0.433, 2.764, 11.849], [8.077, 10.421, 8.162], [8.267, 5.175, 11.682], [6.629, 6.167, 17.493], [0.643, 8.482, 5.525], [5.111, 9.277, 6.086], [0.287, 9.986, 6.084], [4.492, 8.036, 6.969], [2.027, 2.975, 5.424], [0.948, 0.635, 8.709], [1.867, 4.512, 7.385], [2.235, 5.911, 12.305], [8.422, 9.669, 22.293], [3.831, 6.146, 20.205], [4.542, 9.662, 23.779], [8.629, 3.918, 18.132], [9.908, 0.987, 19.662], [5.85, 2.551, 19.72], [3.375, 9.594, 20.074], [4.642, 1.075, 16.256], [10.131, 5.479, 14.91], [4.576, 7.965, 19.625], [0.588, 0.908, 23.39], [7.11, 2.603, 18.18], [7.307, 0.92, 22.01], [8.98, 6.167, 20.116], [8.008, 2.76, 16.004], [5.839, 0.915, 23.404], [2.075, 6.247, 17.383], [3.18, 6.153, 22.299], [3.471, 7.684, 17.952], [1.733, 9.655, 23.818], [6.448, 0.668, 15.213], [4.542, 6.157, 23.781], [8.099, 6.027, 16.729], [1.734, 6.152, 23.818], [0.357, 0.956, 17.701], [6.987, 6.169, 23.832], [1.737, 2.654, 23.817], [3.474, 4.653, 17.973], [4.592, 4.412, 21.816], [0.59, 7.906, 23.394], [4.588, 0.91, 21.818], [0.589, 4.405, 23.393], [4.414, 4.372, 15.832], [5.577, 2.986, 16.882], [4.545, 2.664, 23.773], [4.381, 8.014, 13.363], [9.456, 4.284, 16.308], [9.893, 7.982, 19.656], [0.998, 7.176, 18.881], [4.65, 0.824, 19.655], [8.318, 0.945, 18.362], [9.792, 4.295, 19.692], [9.835, 0.92, 21.806], [3.396, 2.656, 20.071], [9.839, 7.914, 21.811], [4.592, 7.905, 21.821], [9.792, 9.669, 23.764], [5.838, 4.415, 23.406], [8.425, 6.168, 22.299], [5.56, 5.959, 16.289], [7.31, 7.917, 22.013], [6.988, 2.666, 23.826], [6.984, 9.666, 23.823], [8.518, 9.634, 20.192], [4.627, 4.32, 19.672], [5.929, 0.571, 17.895], [2.061, 0.905, 22.002], [9.793, 6.163, 23.772], [0.564, 2.694, 19.692], [8.423, 2.669, 22.295], [3.178, 9.656, 22.3], [1.204, 7.662, 16.187], [7.351, 9.615, 18.545], [3.429, 0.828, 17.959], [9.836, 4.417, 21.81], [2.065, 7.904, 22.009], [7.31, 4.422, 22.015], [2.061, 4.405, 22.004], [0.506, 9.774, 19.725], [9.795, 2.665, 23.766], [5.841, 7.912, 23.408], [3.178, 2.657, 22.295], [6.35, 7.635, 18.278], [5.86, 9.6, 19.916], [2.007, 2.777, 17.854], [6.007, 2.234, 12.612], [2.62, 5.304, 15.58], [8.577, 2.704, 20.234], [5.534, 9.802, 13.178], [3.257, 2.751, 12.708], [1.868, 9.469, 17.892], [8.988, 8.526, 17.866], [7.502, 8.506, 13.022], [2.286, 8.656, 14.115], [9.461, 7.738, 15.445], [1.954, 1.584, 12.082], [3.992, 10.116, 15.116], [5.328, 6.403, 13.429], [1.456, 4.236, 13.59], [0.485, 4.761, 17.731]]}, "structure_after_r2SCAN": {"cell_angstrom": [10.5, 10.5, 29.0], "elements": "Si O O O O Si O Si O O O O O O O O Si O O O O Si Si O Si Si Si Si O O O O O O O O O Si O O O Si Si O O O Si O Si Si Si Si O O Si O O O O O O O Si Si O O Si Si O Si O O Hf O O O Hf O O Hf O Hf Hf Hf O O O Hf Hf Hf O O O O O O O O O O O Hf O Hf Hf O O O Hf Hf O Hf O Hf O O O O O Hf Hf O O O O O Hf O O O O Hf Hf O Hf O O O O O O O Hf Hf O O La O O O La O La O O La La Li O Li La O", "tags": "111110011001101000000000011101110111111111001001100110110110101100000001212111111121211212121212122122221121111111212222212221112212211122221222111111111111111111", "positions_angstrom": [[2.565, 9.648, 10.906], [4.882, 3.759, 10.744], [8.056, 1.077, 13.206], [4.013, 10.282, 10.44], [4.153, 6.23, 10.373], [8.188, 0.898, 6.817], [1.486, 5.811, 5.168], [5.415, 5.242, 10.419], [2.417, 10.065, 12.415], [5.612, 6.841, 7.165], [10.018, 4.666, 8.428], [8.847, 4.023, 10.411], [3.273, 2.106, 15.333], [2.063, 1.444, 7.788], [8.688, 8.782, 10.57], [3.98, 1.221, 5.84], [5.26, 0.381, 6.41], [0.76, 6.857, 7.484], [5.217, 0.581, 8.011], [10.128, 4.132, 5.921], [8.543, 2.496, 7.144], [6.962, 6.324, 7.964], [1.515, 7.2, 6.078], [6.756, 0.891, 6.005], [4.861, 9.972, 9.119], [2.595, 6.47, 10.797], [9.582, 2.506, 10.521], [7.411, 2.137, 12.191], [9.312, 0.175, 5.843], [6.324, 5.379, 9.1], [8.963, 6.244, 11.73], [2.365, 8.076, 10.668], [3.102, 7.544, 6.291], [7.801, 3.675, 12.647], [4.752, 4.033, 13.463], [6.104, 4.636, 18.218], [6.286, 9.464, 9.786], [0.036, 0.536, 15.654], [1.495, 10.49, 10.048], [10.32, 1.739, 9.235], [6.549, 5.568, 11.551], [4.537, 3.027, 12.181], [1.259, 4.335, 5.882], [4.125, 8.691, 8.426], [1.622, 5.722, 9.728], [7.865, 5.227, 7.098], [2.407, 1.551, 6.158], [10.261, 8.132, 12.881], [8.915, 7.908, 12.014], [0.943, 5.465, 8.305], [9.067, 4.085, 7.177], [7.795, 9.139, 9.22], [8.153, 1.704, 10.807], [0.387, 9.993, 7.708], [7.841, 0.885, 14.788], [0.142, 2.166, 15.344], [1.448, 0.438, 5.462], [9.069, -0.088, 15.245], [1.144, 9.994, 15.192], [7.754, 7.709, 8.396], [0.136, 2.551, 11.731], [8.077, 10.421, 8.162], [8.084, 4.903, 11.555], [6.485, 5.733, 17.033], [0.643, 8.482, 5.525], [5.111, 9.277, 6.086], [0.287, 9.986, 6.084], [4.492, 8.036, 6.969], [2.027, 2.975, 5.424], [0.948, 0.635, 8.709], [1.867, 4.512, 7.385], [2.18, 5.96, 12.254], [8.286, 9.184, 21.844], [3.669, 5.67, 19.763], [4.405, 9.177, 23.33], [8.467, 3.485, 17.699], [9.775, 0.514, 19.213], [5.718, 2.104, 19.299], [3.246, 9.109, 19.63], [4.54, 0.625, 15.881], [9.996, 5.047, 14.513], [4.453, 7.488, 19.187], [0.451, 0.423, 22.941], [7.008, 2.11, 17.787], [7.171, 0.435, 21.561], [8.829, 5.691, 19.68], [7.941, 2.293, 15.569], [5.702, 0.43, 22.955], [1.942, 5.793, 16.995], [3.043, 5.668, 21.85], [3.35, 7.206, 17.529], [1.596, 9.17, 23.369], [6.413, 0.176, 14.944], [4.405, 5.672, 23.332], [7.96, 5.575, 16.3], [1.598, 5.668, 23.369], [0.227, 0.507, 17.298], [6.85, 5.684, 23.383], [1.6, 2.169, 23.368], [3.362, 4.183, 17.538], [4.455, 3.928, 21.367], [0.453, 7.421, 22.946], [4.451, 0.425, 21.369], [0.452, 3.921, 22.945], [4.289, 3.902, 15.472], [5.503, 2.547, 16.466], [4.408, 2.18, 23.324], [4.45, 7.605, 12.986], [9.327, 3.832, 15.899], [9.735, 7.508, 19.216], [0.844, 6.716, 18.466], [4.519, 0.36, 19.231], [8.207, 0.453, 17.89], [9.652, 3.829, 19.24], [9.698, 0.435, 21.357], [3.26, 2.191, 19.628], [9.702, 7.429, 21.362], [4.455, 7.42, 21.372], [9.655, 9.184, 23.315], [5.702, 3.93, 22.957], [8.288, 5.684, 21.85], [5.437, 5.547, 15.802], [7.173, 7.432, 21.564], [6.851, 2.182, 23.377], [6.848, 9.182, 23.374], [8.367, 9.154, 19.747], [4.502, 3.854, 19.237], [5.799, 0.138, 17.531], [1.924, 0.42, 21.553], [9.657, 5.679, 23.323], [0.415, 2.227, 19.283], [8.286, 2.185, 21.846], [3.041, 9.171, 21.852], [1.107, 7.217, 15.804], [7.199, 9.149, 18.114], [3.304, 0.376, 17.544], [9.7, 3.932, 21.361], [1.929, 7.419, 21.56], [7.173, 3.937, 21.566], [1.925, 3.92, 21.555], [0.348, 9.296, 19.306], [9.659, 2.18, 23.317], [5.704, 7.428, 22.959], [3.041, 2.172, 21.847], [6.209, 7.202, 17.807], [5.727, 9.125, 19.496], [1.876, 2.318, 17.452], [5.781, 1.893, 12.242], [2.488, 4.856, 15.212], [8.422, 2.221, 19.768], [5.581, 9.367, 12.919], [3.029, 2.533, 12.206], [1.745, 9.007, 17.494], [8.847, 8.065, 17.419], [7.679, 8.155, 13.056], [2.276, 8.184, 13.803], [9.319, 7.334, 15.082], [1.642, 1.298, 11.955], [4.013, 9.598, 14.81], [5.344, 5.988, 13.39], [1.344, 4.039, 13.249], [0.346, 4.303, 17.345]]}, "run_times": ["melt and quench of 2 cells with the learned potential PET-MAD, 64 runs (162 atoms): 2,010 to 5,324 s each on 4 vCPUs (AMD EPYC, Intel Xeon).", "r²SCAN relaxation, 127 runs (162 atoms): 122 to 1,111 s each on 16 vCPUs (AMD EPYC, Intel Xeon).", "HSE06 single point, 4 runs (162 atoms): 418 to 564 s each on 16 vCPUs (AMD EPYC)."]}